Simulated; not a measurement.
{"step": "a step that breaks In36–O70, Zn43–O104, Zn44–O264 and H271–H272 and forms Zn43–O85, Zn43–H271, Zn44–O104 and O106–H272, which the search gave in place of Al–O + H₂ → Al–H + H–O", "site": "one of the stack's own Al–O bonds", "place": "0.3 Å into the amorphous InGaZnO₄ from interface 1, amorphous InGaZnO₄ under amorphous Al₂O₃", "stack": "amorphous Al₂O₃ on amorphous InGaZnO₄", "model": "The clean cell has 270 atoms and is 11.0 × 11.0 Å in the plane. It repeats 14 Å of amorphous InGaZnO₄ and 11 Å of amorphous Al₂O₃, with no vacuum. The periodic stack has 14 Å of amorphous InGaZnO₄ and 11 Å of amorphous Al₂O₃, with two abrupt interfaces and no hydrogen. Both glasses were melted and quenched together, with walls to keep their cations from mixing, on the learned potential NEP89, and then annealed on the learned potential PET-MAD, while a restraint kept the layers from polarising along the normal. This one was chosen from 8 that r²SCAN relaxed, by their energies, gaps, built-in fields and odd coordinations. r²SCAN aged it by keeping whichever of 630 local disturbances lowered it, and relaxed its atoms and its period at a fixed area. The disorder of so small a cell leaves a built-in field of about 0.4 V/nm in the amorphous InGaZnO₄, in r²SCAN. It is one model of many possible local structures.", "method": "Plane-wave PAW DFT in our DFT code, with waves that fade out about a cutoff of 510 eV and end at 561, the one k-point (¼, ¼, ¼) and 0.01 eV of Gaussian smearing. A model of springs sketched routes for this step, with its possible partners and the sides from which they meet. A learned potential followed those, and proposed 2 routes. The meta-GGA r²SCAN took a single point at each one's top, and relaxed the ends of the lowest 1, with all atoms free in a fixed lattice. It ran a climbing-image nudged elastic band of five inner images on 1 of them. The screened hybrid HSE06 then relaxed that route's ends and band again. The values in the double range-separated hybrid HISS are single points on HSE06's structures. The values in r²SCAN+rVV10 and the GGA RPBE are single points on r²SCAN's structures. The periodic images of each stage's fitted dipole are removed by this study's own model of layered dielectrics. Every functional's start, top and end were solved with a search for lower electronic states. This is one step at one site of one model, and another mechanism can be lower. The energies have no vibrations, tunnelling or temperature.", "known_errors": "Against 10 measured activation energies of H₂'s reaction with dangling bonds and of the H's loss, with zero-point terms, HSE06 was 0.35 eV off on average (16% of their size). That missed our marks, but beat predicting no change between like cases. The others' mean misses were: HISS 0.36 eV (17%), r²SCAN 0.39 eV (18%). At the Si and Ge of a channel, its barriers counted from H₂ in the gas were on average 0.33 eV too low (21%), and its energies to free an H atom 0.48 eV too high (18%). Some of the measured barriers count from H₂ dissolved in the oxide, which could move that first error by 0.1 eV (6%) either way. Those are all in Si, SiGe, SiC or SiO₂, and no other material's, passivant's or step's energy was checked. In 162 cases drawn at random, a wider search from another seed found a top over 0.1 eV lower in r²SCAN for 11, by up to 1.05 eV (65% of its barrier). In 124 cases, VASP's r²SCAN barrier on the same structures differed by 0.01 eV on average (0.9%).", "notes": ["The path was begun for the named step, so a more direct one between these ends can be much lower.", "In HSE06 and r²SCAN no part of the molecule ends on the bond's own Al179.", "The two paths differ in whether In36–O70 and O106–Al179 change, so some of the functionals' spread may come from that."], "conventions": "The reaction energy is the end's less the start's. Each is this route's own local minimum, with the reactants or the products side by side, and their lowest form can lie well under it. Atoms keep their numbers in the clean stack, but for added ones and the site's own H, which follow those, and z runs across the layers. Each near atom is given in one periodic image, so a bond may cross the cell's edge. An IAO charge is an atom's charge in our DFT code's intrinsic atomic orbitals.", "bonds_in_HSE06": {"broken": ["In36–O70", "Zn43–O104", "Zn44–O264", "H271–H272"], "formed": ["Zn43–O85", "Zn43–H271", "Zn44–O104", "O106–H272"]}, "barrier_eV": {"HSE06": 1.8, "HISS": 2.01, "r²SCAN": 1.8, "r²SCAN+rVV10": 1.79, "RPBE": 1.67}, "reverse_barrier_eV": {"HSE06": 0.98, "HISS": 1.11, "r²SCAN": 0.92, "r²SCAN+rVV10": 0.93, "RPBE": 0.85}, "reaction_energy_eV": {"HSE06": 0.82, "HISS": 0.91, "r²SCAN": 0.88, "r²SCAN+rVV10": 0.86, "RPBE": 0.82}, "eV over the neutral site alone and H₂ in the gas": {"start": {"HSE06": 0.45, "HISS": 0.38, "r²SCAN": 0.35, "r²SCAN+rVV10": 0.23, "RPBE": 0.84}, "top": {"HSE06": 2.26, "HISS": 2.4, "r²SCAN": 2.15, "r²SCAN+rVV10": 2.02, "RPBE": 2.51}, "end": {"HSE06": 1.27, "HISS": 1.29, "r²SCAN": 1.23, "r²SCAN+rVV10": 1.09, "RPBE": 1.67}}, "agreement_of_the_functionals": {"spread_of_the_barrier": "0.34 eV, or 19% of HSE06's barrier", "all_give_the_reaction_energy_one_sign": true}, "paths": {"HSE06": {"distance_along_it_angstrom": [0.0, 1.26, 2.56, 3.88, 5.05, 6.13, 7.1], "uncorrected_energy_eV": [0.0, 0.1, 0.55, 1.8, 1.35, 0.93, 0.83], "lengths_angstrom": {"In36–O70": [2.35, 2.35, 2.34, 2.29, 2.37, 2.46, 2.81], "Zn43–O85": [2.84, 2.95, 2.84, 2.67, 2.4, 2.21, 2.2], "Zn43–O104": [2.05, 2.03, 2.03, 2.22, 2.71, 3.1, 3.08], "Zn43–H271": [2.72, 2.28, 2.3, 1.82, 1.65, 1.65, 1.7], "Zn44–O104": [2.75, 2.8, 2.79, 2.64, 2.46, 2.18, 2.13], "Zn44–O264": [2.09, 2.08, 2.08, 2.11, 2.2, 2.39, 2.44], "O106–Al179": [1.9, 1.9, 1.88, 1.97, 2.13, 2.32, 2.24], "O106–H272": [3.51, 2.94, 2.2, 1.15, 0.97, 0.97, 0.99], "Al179–H271": [4.0, 3.46, 2.93, 2.81, 2.94, 3.41, 3.9], "H271–H272": [0.75, 0.75, 0.74, 1.09, 2.32, 3.17, 3.43]}}, "r²SCAN": {"distance_along_it_angstrom": [0.0, 1.09, 1.93, 3.04, 3.92, 5.33, 6.68], "uncorrected_energy_eV": [0.0, 0.08, 0.27, 0.88, 1.8, 1.23, 0.89], "lengths_angstrom": {"Zn43–O85": [2.77, 2.88, 2.85, 2.71, 2.57, 2.27, 2.15], "Zn43–O104": [2.05, 2.03, 2.03, 2.05, 2.24, 2.84, 3.18], "Zn43–H271": [2.72, 2.28, 2.27, 2.12, 1.77, 1.62, 1.65], "Zn44–O104": [2.67, 2.72, 2.74, 2.62, 2.49, 2.25, 2.11], "Zn44–O264": [2.09, 2.08, 2.08, 2.1, 2.14, 2.28, 2.44], "O106–Al179": [1.91, 1.91, 1.9, 1.89, 1.98, 2.19, 2.31], "O106–H272": [3.48, 3.01, 2.51, 1.92, 1.13, 0.97, 0.98], "Al179–H271": [3.99, 3.51, 3.25, 2.83, 2.83, 3.03, 3.78], "H271–H272": [0.75, 0.75, 0.74, 0.75, 1.13, 2.6, 3.48]}}}, "hydrogen's_vibrations_in_r²SCAN": {"moving_atoms_with_all_others_held": ["H271", "H272"], "harmonic_modes_per_cm": {"start": [262, 450, 546, 648, 706, 4235], "top": ["628i", 868, 947, 1388, 1414, 1716], "end": [681, 836, 852, 986, 1439, 3360], "H₂ in the gas": [4437]}, "zero_point_energy_to_add_eV": {"barrier": {"H": -0.032, "D": -0.023}, "top_over_H₂_in_the_gas": {"H": 0.12, "D": 0.08}, "reverse_barrier": {"H": -0.113, "D": -0.08}, "reaction_energy": {"H": 0.081, "D": 0.057}}}, "rates": {"about": "Estimates as (kT/h) exp(−barrier/kT), with any zero-point term above, and with no entropy or tunnelling. They are for atoms that already lie as at that end, so the supply of a reactant isn't in them. A barrier under 0.15 eV has none, nor has a path with no top between its ends, or an end that is held or that lies over a dip. The isotope ratio is from the harmonic partition functions of the modes above. An error of 0.1 eV is a factor of 18 at 125 °C, and of 6 at 400 °C.", "forward at 125 °C": {"log10_per_second": {"HSE06": -9.5, "HISS": -12.1, "r²SCAN": -9.5, "r²SCAN+rVV10": -9.3, "RPBE": -7.8}, "spread_in_decades": 4.3, "rate_over_that_with_D_for_every_moving_H": 2.3}, "forward at 400 °C": {"log10_per_second": {"HSE06": -0.1, "HISS": -1.7, "r²SCAN": -0.1, "r²SCAN+rVV10": 0.0, "RPBE": 0.9}, "spread_in_decades": 2.6, "rate_over_that_with_D_for_every_moving_H": 2.1}, "reverse at 125 °C": {"log10_per_second": {"HSE06": 1.9, "HISS": 0.3, "r²SCAN": 2.7, "r²SCAN+rVV10": 2.6, "RPBE": 3.6}, "spread_in_decades": 3.3, "rate_over_that_with_D_for_every_moving_H": 3.0}, "reverse at 400 °C": {"log10_per_second": {"HSE06": 6.7, "HISS": 5.7, "r²SCAN": 7.1, "r²SCAN+rVV10": 7.0, "RPBE": 7.6}, "spread_in_decades": 1.9, "rate_over_that_with_D_for_every_moving_H": 2.1}}, "electrons_in_HSE06": {"gap of amorphous InGaZnO₄, eV": 2.62, "start": {"iao_charges": {"H271": -0.03, "H272": 0.05, "O106": -0.83, "Al179": 1.26}}, "top": {"iao_charges": {"H271": -0.32, "H272": 0.25, "O106": -0.77, "Al179": 1.27}, "localised orbitals over the valence edge of amorphous InGaZnO₄": [{"eV": 0.89, "spin": "both", "filling": 1.0, "largest_shares": {"H271": 0.3, "O70": 0.11, "O112": 0.11, "O106": 0.11}}]}, "end": {"iao_charges": {"H271": -0.4, "H272": 0.39, "O106": -0.74, "Al179": 1.28}, "localised orbitals over the valence edge of amorphous InGaZnO₄": [{"eV": 0.72, "spin": "both", "filling": 1.0, "largest_shares": {"H271": 0.38, "O70": 0.12, "Zn43": 0.09}}]}}, "ends_in_HSE06": {"start": [{"atom": "H271", "bonds_angstrom": {"H272": 0.749}}, {"atom": "H272", "bonds_angstrom": {"H271": 0.749}}, {"atom": "O106", "bonds_angstrom": {"Ga11": 1.859, "Al179": 1.896, "In25": 2.145}, "bond_angles_degrees": [94.1, 116.6, 133.1]}, {"atom": "Al179", "bonds_angstrom": {"O112": 1.76, "O62": 1.828, "O134": 1.874, "O106": 1.896, "O216": 1.897}}], "end": [{"atom": "H271", "bonds_angstrom": {"Zn43": 1.701}}, {"atom": "H272", "bonds_angstrom": {"O106": 0.987}}, {"atom": "O106", "bonds_angstrom": {"H272": 0.987, "Ga11": 1.918, "Al179": 2.237, "In25": 2.258}, "bond_angles_degrees": [89.3, 98.5, 103.3, 106.0, 123.4, 140.1]}, {"atom": "Al179", "bonds_angstrom": {"O112": 1.732, "O62": 1.809, "O216": 1.843, "O134": 1.855, "O106": 2.237}}]}, "near_atoms_in_HSE06_angstrom": {"start": {"H272": [-0.33, 1.72, -1.75], "H271": [-0.67, 1.57, -2.4], "O106": [0.44, -0.11, 1.14], "Ga11": [-1.42, -0.25, 1.06], "In31": [1.85, 0.53, -0.88], "Al179": [0.41, 1.77, 1.45], "Zn43": [-1.2, -1.08, -2.08], "O112": [0.82, 2.25, -0.2], "O70": [0.75, -0.82, -2.03], "O193": [-2.09, -1.08, -0.4], "O216": [-1.47, 1.56, 1.37], "O117": [2.78, -1.22, 0.19], "In25": [1.95, -1.22, 2.18], "O134": [2.09, 1.5, 2.23], "O264": [-1.12, -3.1, 1.45], "O85": [-2.93, 1.16, -2.27], "Zn44": [-2.38, -2.96, -0.21], "O206": [2.09, 1.49, -3.0], "Zn59": [0.19, 4.0, -0.64], "O122": [0.46, -1.97, 3.6], "O62": [0.12, 3.28, 2.42], "O245": [-1.29, -0.4, -3.97], "O266": [-1.92, 3.64, -0.63], "In36": [0.73, 0.26, -4.12], "O104": [-1.66, -2.92, -2.86], "Ga6": [-2.7, 3.02, -2.29], "Zn56": [1.21, 3.21, -3.62], "O224": [-1.5, 3.84, -3.39], "O75": [0.07, 2.14, -4.85]}, "top, those over 0.1 Å from the start": {"H272": [0.0, 0.0, 0.0], "H271": [-0.42, 0.44, -0.9], "O106": [0.22, -0.16, 1.12], "Ga11": [-1.72, -0.18, 1.09], "In31": [1.89, 0.63, -1.07], "Zn43": [-1.13, -0.87, -1.95], "O112": [0.92, 2.29, -0.15], "O70": [0.91, -0.87, -2.17], "O193": [-2.31, -1.08, -0.36], "O117": [2.7, -1.13, 0.21], "O134": [2.03, 1.36, 2.21], "O224": [-1.39, 3.83, -3.37]}, "end, those over 0.1 Å from the start": {"H272": [0.55, -0.83, 0.2], "H271": [-0.29, 1.28, -2.37], "O106": [0.35, -0.41, 1.07], "Ga11": [-1.56, -0.33, 1.1], "In31": [1.96, 0.7, -1.1], "Zn43": [-1.15, -0.12, -1.93], "O70": [0.76, -0.91, -1.62], "O193": [-2.1, -0.99, -0.47], "O216": [-1.39, 1.47, 1.36], "In25": [2.07, -1.29, 2.25], "O134": [2.04, 1.34, 2.21], "Zn44": [-2.23, -2.9, -0.71], "O206": [2.13, 1.55, -3.08], "In36": [0.62, 0.38, -4.12], "O104": [-1.79, -3.01, -2.79], "O75": [0.04, 2.22, -4.91]}}, "run_times": ["r²SCAN relaxation in our DFT code (270 atoms): 71 s on 16 vCPUs (AMD EPYC).", "r²SCAN single point with a search for lower states in our DFT code, 4 runs (270 to 272 atoms): 121 to 135 s each on 16 vCPUs (AMD EPYC).", "sketches of the reaction's routes from a model of springs: 4 s on 2 vCPUs (AMD EPYC).", "searches for saddles and their ends with a learned potential, and not DFT (272 atoms): 41 s on one shared H100.", "r²SCAN single point in our DFT code, 2 runs (272 atoms): 37 to 49 s each on 16 vCPUs (AMD EPYC).", "r²SCAN relaxation of a reaction's end in our DFT code, 2 runs (272 atoms): 65 to 106 s each on 16 vCPUs (AMD EPYC).", "r²SCAN elastic band in our DFT code (272 atoms): 835 s on 16 vCPUs (AMD EPYC).", "HSE06 relaxation in our DFT code (270 atoms): 19 s on one H200.", "HSE06 single point with a search for lower states in our DFT code, 4 runs (270 to 272 atoms): 35 to 42 s each on one H200.", "HSE06 relaxation of a reaction's end in our DFT code, 2 runs (272 atoms): 309 to 461 s each on 16 vCPUs (AMD EPYC).", "HSE06 elastic band in our DFT code (272 atoms): 2,790 s on 32 vCPUs (AMD EPYC).", "HISS single point with a search for lower states in our DFT code (272 atoms): 59 s on one H200.", "HISS single point with a search for lower states in our DFT code, 3 runs (270 to 272 atoms): 63 to 67 s each on one H100.", "RPBE single point with a search for lower states in our DFT code, 4 runs (270 to 272 atoms): 79 to 101 s each on 16 vCPUs (AMD EPYC).", "r²SCAN+rVV10 single point with a search for lower states in our DFT code, 4 runs (270 to 272 atoms): 106 to 133 s each on 16 vCPUs (AMD EPYC).", "r²SCAN displacements of hydrogen in our DFT code, 3 runs (272 atoms): 252 to 320 s each on 16 vCPUs (AMD EPYC)."]}